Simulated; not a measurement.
{"material": "amorphous SiO₂/largely crystalline HfO₂ with an oxide layer of 75% Th and 25% Ba", "family": "dipole layers between amorphous silica and largely crystalline hafnia", "design": {"dopant": "Th", "codopant": "Ba", "share": 25}, "added_cations_1e14_per_cm2": {"Ba": 1.81, "Th": 5.44}, "method": "Learned potentials made this structure. NEP89 quenched the two films, and PET-MAD relaxed them, and then, with every mass set to 25 u, melted the middle of the stack at 5000 K, held it at 3200 K for 4.5 ps, cooled it to 1400 K in 9 ps and then to 100 K, and relaxed it. r²SCAN at 500 eV (PAW, Γ point, dipole correction) then relaxed it for up to 12 steps, towards 0.12 eV/Å. Atoms tagged 0 stayed where the potentials put them, and those tagged 2 moved as one body. The undoped stacks' and crystalline oxides' values were calculated beforehand in the DFT code, with the same PAW files. A threshold shift is the vacuum step of a blank, which is the same stack with a layer of HfO₂, less this stack's.", "check_against_measurements": "This method missed its check: for six elements, differences between mean shifts were 0.32 V off, where 0.25 was allowed and predicting no change gives 0.44. That supports a large change's direction, and not its size. The other quantities are unchecked. No measured shift was compared for Ba. No measured shift was compared for Th.", "limits": "There is no silicon channel, gate metal or fixed charge, and the layer was put at the interface by hand. The potentials have no explicit long-range electrostatics. PET-MAD's energies favour large dipoles more than r²SCAN's do, so it probably exaggerates differences between layers. The slab's free faces can set its gap. The melt's height is fixed by an assumed volume for each oxide, which the added thickness mostly repeats.", "note": "This is one small glass. Its step scatters from glass to glass by 0.6 to 1.2 V, depending on the layer, so only the mean of many is a prediction. A state's shares are as the DFT code divides it among the atoms, and another division would give other shares.", "zero_of_the_shifts": "The blank only adds HfO₂ to HfO₂, which should shift nothing, yet its vacuum step lies 0.26 ± 0.05 V from that of the stack with no layer, for an unknown cause. So the zero of these shifts is unsure by about that much, and those from the blank were mostly more negative than the measured ones.", "threshold_shift_of_all_cells_V": {"mean": -0.793, "standard_error": 0.072, "cells": 128, "mean_from_the_stack_with_no_layer": -0.529}, "r2SCAN": {"vacuum_step_hafnia_less_silica_eV": -2.283, "slab_gap_eV": 3.868, "highest_filled_state_shares": {"O": 0.95, "Si": 0.02, "Hf": 0.01, "Th": 0.02, "Ba": 0.0}, "lowest_empty_state_shares": {"O": 0.39, "Si": 0.0, "Hf": 0.6, "Th": 0.0, "Ba": 0.0}, "threshold_shift_V": 0.28, "largest_force_left_eV_per_angstrom": 0.408, "dopants": {"Ba": {"effective_coordination_number": 6.19, "oxygen_bond_angstrom": 2.747, "share_of_its_oxygens_on_Si": 0.53, "share_of_its_oxygens_on_Hf": 0.67}, "Th": {"effective_coordination_number": 5.99, "oxygen_bond_angstrom": 2.358, "share_of_its_oxygens_on_Si": 0.62, "share_of_its_oxygens_on_Hf": 0.48}}, "Si_O_Si_bridges": 37, "oxygens_on_one_Si": 22, "O_O_bonds": 0}, "structure_from_the_learned_potentials": {"cell_angstrom": [10.5, 10.5, 31.0], "elements": "O O Si O Si Si Si O O O O Si O O O O O O O Si O Si O Si O Si Si O O Si O Si O O O O O Si O O Si O Si Si O O Si O O O O Si Si O O O Si O Si O O O O O O O O Si O Si Si O Hf O O Hf O Hf O O Hf O Hf O O O O O Hf Hf O O Hf O O O O Hf O O Hf O O O O O O O Hf Hf O O O O Hf O Hf O Hf Hf O O Hf Hf Hf O O Hf O O Hf O Hf O O O O Hf O Hf O O O O Th O O O O O Th O Ba O O O O O Th Th Ba O Th O Th O", "tags": "0111000110110110100101010110110110111100010001011111101100011000100111012211111112222121122112112121121111221221212222211222112122222111221121211111111111111111111111", "positions_angstrom": [[1.367, 3.552, 9.476], [2.09, 5.872, 13.561], [6.736, 5.112, 9.958], [4.676, 5.578, 13.119], [2.68, 0.043, 7.68], [1.785, 3.06, 7.979], [7.221, 2.867, 6.364], [5.764, 7.902, 12.84], [7.227, 1.754, 15.506], [1.906, 1.447, 7.912], [6.534, 1.659, 10.569], [4.662, 8.932, 12.192], [5.672, 4.278, 9.068], [10.101, 6.564, 17.58], [1.54, 8.56, 17.215], [3.459, 10.0, 9.026], [3.268, 3.421, 13.666], [0.466, 3.497, 7.054], [2.461, 7.602, 9.006], [8.682, 10.095, 13.048], [6.526, 1.433, 5.963], [1.334, 10.045, 16.579], [8.234, 2.994, 7.716], [6.667, 0.066, 10.715], [9.153, 5.465, 6.986], [5.993, 6.328, 12.489], [7.238, 2.644, 11.644], [6.089, 9.77, 7.197], [9.68, 9.355, 12.066], [6.095, 2.611, 14.668], [8.081, 5.749, 9.305], [0.626, 9.047, 11.421], [1.165, 2.471, 11.802], [5.876, 3.805, 6.577], [2.636, 0.319, 16.009], [9.932, 6.542, 14.025], [6.003, 6.247, 10.874], [2.252, 3.189, 10.811], [10.291, 7.312, 8.3], [7.688, 7.738, 7.775], [4.943, 3.433, 7.888], [1.689, 10.035, 12.109], [8.811, 6.591, 8.107], [9.366, 3.856, 6.834], [3.839, 0.305, 6.533], [3.659, 8.146, 11.172], [5.399, 0.698, 6.929], [3.409, 2.093, 11.029], [0.822, 7.462, 11.852], [8.949, 3.986, 14.355], [4.201, 9.735, 13.499], [0.612, 6.209, 12.847], [8.536, 5.55, 14.285], [5.242, 8.067, 8.987], [7.222, 4.123, 11.092], [8.026, 6.208, 15.664], [3.756, 8.474, 9.558], [8.5, 3.417, 5.445], [6.584, 8.789, 8.364], [4.906, 1.403, 14.716], [10.208, 3.388, 17.204], [1.533, 9.385, 7.384], [3.312, 3.668, 7.677], [7.314, 9.8, 9.413], [5.221, 9.961, 11.058], [0.505, 9.265, 9.777], [5.182, 1.82, 8.12], [6.13, 7.824, 18.12], [2.815, 4.642, 11.345], [3.226, 4.822, 12.901], [1.046, 8.33, 8.563], [9.174, 0.946, 13.756], [8.443, 9.687, 24.021], [4.945, 0.622, 25.548], [7.034, 6.428, 20.565], [3.128, 8.332, 21.424], [1.59, 7.254, 20.79], [5.097, 5.317, 20.121], [8.355, 9.089, 21.695], [4.952, 9.464, 21.812], [1.641, 0.537, 19.652], [10.191, 5.555, 23.739], [1.439, 4.436, 24.025], [3.193, 0.299, 23.736], [3.192, 5.546, 23.73], [0.176, 9.872, 15.454], [10.193, 0.304, 23.728], [0.01, 4.873, 12.216], [10.185, 3.34, 21.38], [6.693, 7.022, 25.121], [1.441, 0.621, 25.549], [4.62, 6.925, 21.283], [4.88, 0.138, 19.818], [1.439, 3.063, 25.499], [3.436, 4.231, 19.783], [6.647, 4.02, 19.672], [4.938, 3.064, 25.503], [10.111, 3.008, 12.884], [3.191, 3.02, 23.543], [5.498, 8.453, 16.767], [6.975, 2.924, 21.341], [8.44, 5.874, 25.555], [3.478, 1.29, 20.641], [1.07, 1.895, 20.962], [1.485, 4.254, 21.964], [1.501, 9.555, 21.968], [10.192, 8.277, 23.542], [6.692, 8.276, 23.538], [6.525, 8.087, 21.439], [10.193, 7.025, 25.127], [4.942, 5.873, 25.544], [6.295, 1.177, 20.667], [10.193, 3.028, 23.541], [5.327, 6.427, 18.392], [3.193, 7.019, 25.118], [3.192, 8.272, 23.534], [10.194, 1.771, 25.123], [6.694, 0.303, 23.731], [6.693, 1.769, 25.126], [3.037, 3.104, 21.377], [8.442, 4.325, 21.934], [8.444, 0.621, 25.549], [1.442, 9.686, 24.02], [3.193, 1.769, 25.127], [10.327, 8.397, 21.401], [8.742, 2.068, 20.795], [8.442, 8.316, 25.494], [1.362, 3.99, 18.143], [4.942, 8.314, 25.492], [8.444, 3.063, 25.497], [4.942, 4.431, 24.024], [6.693, 5.55, 23.733], [8.443, 4.438, 24.026], [10.382, 4.379, 19.67], [0.166, 9.536, 19.783], [3.073, 9.449, 19.676], [1.445, 8.315, 25.493], [4.944, 9.685, 24.02], [4.983, 3.98, 21.835], [1.014, 7.36, 18.762], [1.444, 5.874, 25.55], [2.232, 2.163, 18.48], [6.687, 3.024, 23.546], [2.608, 3.951, 16.578], [8.513, 5.558, 18.957], [8.037, 9.989, 16.689], [7.719, 7.565, 17.983], [7.373, 5.857, 13.181], [8.071, 9.107, 14.226], [2.125, 5.914, 18.222], [3.835, 2.188, 16.717], [0.546, 0.469, 17.712], [8.357, 0.121, 19.227], [6.491, 2.744, 13.107], [7.37, 10.374, 12.158], [6.058, 8.852, 19.46], [9.714, 7.049, 20.074], [5.442, 3.733, 15.614], [9.653, 1.699, 15.86], [6.236, 10.052, 15.358], [3.875, 6.072, 16.022], [8.788, 2.279, 11.666], [9.24, 8.067, 16.049], [5.121, 0.743, 17.946], [2.766, 1.207, 13.089], [0.769, 2.21, 14.424]]}, "structure_after_r2SCAN": {"cell_angstrom": [10.5, 10.5, 31.0], "elements": "O O Si O Si Si Si O O O O Si O O O O O O O Si O Si O Si O Si Si O O Si O Si O O O O O Si O O Si O Si Si O O Si O O O O Si Si O O O Si O Si O O O O O O O O Si O Si Si O Hf O O Hf O Hf O O Hf O Hf O O O O O Hf Hf O O Hf O O O O Hf O O Hf O O O O O O O Hf Hf O O O O Hf O Hf O Hf Hf O O Hf Hf Hf O O Hf O O Hf O Hf O O O O Hf O Hf O O O O Th O O O O O Th O Ba O O O O O Th Th Ba O Th O Th O", "tags": "0111000110110110100101010110110110111100010001011111101100011000100111012211111112222121122112112121121111221221212222211222112122222111221121211111111111111111111111", "positions_angstrom": [[1.367, 3.552, 9.476], [2.069, 5.901, 13.556], [6.768, 5.071, 9.951], [4.65, 5.621, 13.187], [2.68, 0.043, 7.68], [1.785, 3.06, 7.979], [7.221, 2.867, 6.364], [5.856, 7.881, 12.768], [7.327, 2.079, 15.479], [1.906, 1.447, 7.912], [6.592, 1.683, 10.523], [4.735, 8.903, 12.184], [5.672, 4.278, 9.068], [10.422, 6.91, 17.446], [2.126, 8.846, 17.145], [3.459, 10.0, 9.026], [3.25, 3.419, 13.733], [0.466, 3.497, 7.054], [2.461, 7.602, 9.006], [8.694, 10.167, 13.075], [6.526, 1.433, 5.963], [1.609, 10.189, 16.372], [8.234, 2.994, 7.716], [6.693, 0.093, 10.704], [9.153, 5.465, 6.986], [6.001, 6.286, 12.532], [7.397, 2.639, 11.547], [6.089, 9.77, 7.197], [9.718, 9.36, 12.161], [6.215, 2.82, 14.533], [8.081, 5.749, 9.305], [0.61, 9.03, 11.409], [1.264, 2.451, 11.817], [5.876, 3.805, 6.577], [2.784, 0.507, 15.608], [9.927, 6.558, 13.961], [5.991, 6.103, 10.934], [2.287, 3.217, 10.792], [10.291, 7.312, 8.3], [7.688, 7.738, 7.775], [4.943, 3.433, 7.888], [1.718, 10.003, 12.039], [8.811, 6.591, 8.107], [9.366, 3.856, 6.834], [3.839, 0.305, 6.533], [3.71, 8.144, 11.165], [5.399, 0.698, 6.929], [3.472, 2.131, 10.914], [0.81, 7.44, 11.793], [9.045, 4.002, 14.345], [4.206, 9.676, 13.479], [0.611, 6.199, 12.803], [8.582, 5.551, 14.33], [5.242, 8.067, 8.987], [7.471, 4.092, 10.96], [8.183, 6.184, 15.753], [3.756, 8.474, 9.558], [8.5, 3.417, 5.445], [6.584, 8.789, 8.364], [5.071, 1.582, 14.498], [10.196, 3.684, 17.265], [1.533, 9.385, 7.384], [3.312, 3.668, 7.677], [7.314, 9.8, 9.413], [5.239, 10.021, 11.098], [0.505, 9.265, 9.777], [5.182, 1.82, 8.12], [6.361, 8.057, 18.092], [2.846, 4.635, 11.401], [3.219, 4.839, 12.965], [1.046, 8.33, 8.563], [9.219, 0.999, 13.814], [8.811, 9.958, 23.947], [5.313, 0.893, 25.474], [7.376, 6.792, 20.473], [3.503, 8.708, 21.328], [1.966, 7.61, 20.676], [5.475, 5.631, 20.139], [8.721, 9.401, 21.632], [5.303, 9.807, 21.764], [1.998, 0.912, 19.39], [10.558, 5.826, 23.665], [1.806, 4.707, 23.951], [3.561, 0.57, 23.662], [3.559, 5.817, 23.656], [0.382, 9.765, 15.409], [10.561, 0.575, 23.654], [0.051, 4.848, 12.173], [10.536, 3.609, 21.313], [7.06, 7.293, 25.047], [1.808, 0.892, 25.475], [4.985, 7.262, 21.259], [5.188, 0.527, 19.441], [1.806, 3.334, 25.425], [3.797, 4.594, 19.774], [7.04, 4.337, 19.652], [5.305, 3.335, 25.429], [10.193, 2.983, 12.879], [3.558, 3.291, 23.469], [5.674, 8.655, 16.762], [7.327, 3.166, 21.257], [8.808, 6.146, 25.481], [3.819, 1.703, 20.282], [1.412, 2.194, 20.76], [1.834, 4.508, 21.897], [1.868, 9.842, 21.923], [10.559, 8.549, 23.468], [7.059, 8.547, 23.464], [6.85, 8.443, 21.363], [10.56, 7.296, 25.053], [5.31, 6.144, 25.47], [6.619, 1.509, 20.357], [10.561, 3.299, 23.467], [5.562, 6.678, 18.382], [3.56, 7.29, 25.044], [3.56, 8.543, 23.46], [10.561, 2.042, 25.049], [7.061, 0.574, 23.657], [7.061, 2.04, 25.052], [3.398, 3.406, 21.262], [8.79, 4.59, 21.862], [8.811, 0.892, 25.475], [1.81, 9.957, 23.946], [3.56, 2.04, 25.053], [10.711, 8.702, 21.312], [9.085, 2.287, 20.81], [8.809, 8.587, 25.42], [1.453, 4.378, 17.972], [5.309, 8.585, 25.418], [8.812, 3.334, 25.422], [5.309, 4.702, 23.95], [7.061, 5.822, 23.659], [8.81, 4.709, 23.952], [10.668, 4.711, 19.646], [0.587, 9.868, 19.7], [3.434, 9.82, 19.576], [1.812, 8.586, 25.419], [5.311, 9.956, 23.946], [5.353, 4.239, 21.791], [1.329, 7.718, 18.669], [1.812, 6.145, 25.476], [2.415, 2.613, 18.187], [7.055, 3.295, 23.472], [2.486, 4.475, 16.271], [8.818, 5.834, 18.863], [8.288, 10.367, 16.674], [7.947, 7.818, 17.895], [7.356, 5.805, 13.278], [8.037, 9.216, 14.258], [2.384, 6.213, 18.202], [3.631, 2.654, 16.116], [0.896, 0.688, 17.5], [8.753, 0.339, 19.21], [6.655, 2.889, 12.992], [7.427, 10.429, 12.129], [6.332, 9.18, 19.348], [10.059, 7.417, 19.946], [5.466, 3.936, 15.418], [9.693, 1.911, 15.897], [6.326, 10.439, 15.551], [3.792, 6.702, 16.008], [8.922, 2.193, 11.624], [9.292, 8.205, 15.906], [5.228, 1.056, 17.551], [2.926, 1.096, 12.895], [0.82, 2.288, 14.489]]}, "run_times": ["melt and quench of 2 cells with the learned potential PET-MAD, 64 runs (166 atoms): 2,287 to 4,981 s each on 4 vCPUs (AMD EPYC, Intel Xeon).", "r²SCAN relaxation, 128 runs (166 atoms): 161 to 1,592 s each on 16 vCPUs (AMD EPYC, Intel Xeon).", "HSE06 single point, 4 runs (166 atoms): 442 to 631 s each on 16 vCPUs (AMD EPYC)."]}